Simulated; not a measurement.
{"property": "formation energy and charge levels of a defect in a 2D semiconductor or insulator", "host": "monolayer HfS₂ (1T)", "formula": "HfS2", "defect": "Fe on a site of Hf beside a vacancy on a site of S", "symbol": "Fe_Hf–v_S", "series": ["Atoms on a site of Hf, beside a vacancy on a site of S, in monolayer HfS₂, with what is put in changing", "Monolayers with Fe on the site of a cation beside a vacancy on the site of an anion, with the host changing"], "method": "Plane-wave PAW DFT in our DFT code, on a free-standing monolayer that repeats only in its plane, with no symmetry and no vibrations. r²SCAN+rVV10 made 81 rough relaxations in a cell of 36 sites at one k-point, from different sites, remade bonds, random moves and net spins, and from the lowest neutral shapes among 120 relaxations in a learned potential. The search had no starts from the learned potential PET-MAD. In 3,051 other cases its starts gave a neutral form over 0.1 eV (4% of a typical gap) below the other first starts' in 1.0%, and such a form of another defect in 2.4%. That test covered only neutral states. r²SCAN+rVV10 relaxed the lowest few at each charge in the main cell of 108 sites at Γ, and HSE06, which has no dispersion here, relaxed the lowest few of those, and each charge's shape at the next. r²SCAN+rVV10 also tried HSE06's lowest. rev-vdW-DF2 relaxed only r²SCAN+rVV10's lowest, or failing that HSE06's. Each of these three functionals has its own lattice, which is held. Forces were brought under 0.025 eV/Å. The charges from −2 to +2 were tried. The screened hybrid is a single point on HSE06's structure. It is r²SCAN with a share of exact exchange that follows the sheet's calculated screening, from 10% at short range to 100% at long range. Spin–orbit coupling is only in the values that name it, which are single points with any moment along the normal. Each listed charge's lowest state in the main cell was tested by our DFT code's search for lower electronic states. A charged cell is corrected to a lone defect by our own form of the dielectric-slab correction (after Komsa and others, Phys. Rev. X 4, 031044), with r²SCAN+rVV10's static polarisabilities and the far atoms' potentials. VASP 6.6.1 repeated r²SCAN+rVV10's structures as single points.", "lab_check_and_known_error": "This kind missed its lab check for levels, sites and ionisation energies, and passed it for the type of doping. The levels were measured by tunnelling in Mo and W dichalcogenides on substrates, while these sheets are free, and are themselves uncertain by 0.1 to 0.35 eV. With spin–orbit shifts added, HSE06's one-electron levels missed 21 measured depths by 0.30 eV on average (14% of the gap, against a mark of 10%), mostly by being shallower, and ordered 87% of clearly different pairs rightly. Its charge transition levels missed 12 by 0.29 eV (15%), the screened hybrid's by 0.27 (14%), and both ordered only 55% rightly. HSE06 had the measured type of doping in 24 of 26 cases, and the site, shape or spin in 10 of 14, some of them measured on thicker crystals, and two hosts' ionisation energies missed by 3% on average. Before doubtful measurements were set aside those were 25 of 29, 10 of 15 and, for three hosts, 6%. No formation energy was checked against a measurement. In r²SCAN+rVV10, and mostly in Mo and W dichalcogenides, a cell about twice as large moved formation energies and levels by 0.02 eV on average (under 1% of the mean energy or gap), though a shallow carrier's can move by 0.2. In that functional VASP repeated 49 formation energies to 0.02 eV on average (0.7% of their mean size), and 99 levels to under 0.01 eV (0.3% of the gap). In 59 cases from across this kind, a search with three times the starts found an HSE06 state that was over 0.1 eV lower (4% of a typical gap) at 10 of 195 charges, by up to 0.85 eV, though at none in a Mo or W dichalcogenide.", "definitions": "A defect counts as named while its guests stay near their sites and no other atom leaves its own by most of a bond. Other defects of the same atoms, such as swaps, weren't searched in full. Charge transition levels are thermodynamic, between the lowest shapes and spins found at each charge, and include the weakly screened energy of charging a sheet in vacuum. Of the band gaps, only the screened hybrid's and G₀W₀'s have that energy too, so a level just beyond another method's edge (a negative depth) can be inside a free sheet's gap. The screened hybrid's depths can be a few tenths of an eV too large, as its gap is mostly wider than G₀W₀'s and lacks spin–orbit coupling. A substrate or a dielectric would narrow the gap, and make donors and acceptors shallower. A carrier spreads over the cell if its mean weight on the outer half of the atoms is over 60% of that on all. A charge that is only such a carrier isn't counted, and a method that doesn't hold a charge has no value for its levels. A defect that is positive at mid-gap acts as a donor, and one that is negative as an acceptor, while a neutral one may still be a deep trap. There two charges are given where a level lies within 0.1 eV, and a neutral defect's spread carrier counts as given up. The screening length is 2π times the in-plane polarisability. One-electron levels are Kohn–Sham eigenvalues above that method's valence band, aligned by the far atoms with no charge correction. They're among the ten bands on either side of the last filled one, less those that spread over the cell. Without spin or spin–orbit coupling each holds two electrons. HSE06's solid reservoirs have r²SCAN+rVV10's cells, which are scaled to its own minimum unless they hold layers, chains or molecules. In a limit that is rich in one of the host's elements, the monolayer sets the other's, and no further compound is considered. A method in which the monolayer is unstable against its elements has no such limits. Heights count from the bent sheet, and nearest atoms are in Å from the defect's middle, with z along the normal. Moments are Hirshfeld's. A small v is a vacancy.", "notes": ["The functionals differ over magnetic metals, and HSE06 suits them least, so formation energies from metallic Fe are less sure, though the levels don't rest on that. In HSE06, r²SCAN+rVV10 and rev-vdW-DF2 that metal has 2.9, 2.6 and 2.1 μB, and a cohesion of 3.3, 4.9 and 5.0 eV an atom.", "At the charge -2, HSE06 didn't hold a further electron at the defect.", "In the screened hybrid the charge +2 is stable over less than 0.15 eV, which is within the method's error."], "host_values": {"lattice_constants_Å": {"HSE06": [3.649], "r²SCAN+rVV10": [3.633], "rev-vdW-DF2": [3.629]}, "bonds_in_HSE06_Å": {"Hf–S": [2.55]}, "band_gap_eV": {"HSE06": 2.18, "screened hybrid": 3.05, "r²SCAN+rVV10": 1.63, "rev-vdW-DF2": 1.22, "r²SCAN+rVV10 with spin–orbit coupling": 1.56, "G₀W₀ from r²SCAN, on HSE06's structure": 3.04}, "valence_band_from_the_vacuum_eV": {"HSE06": -7.06, "screened hybrid": -7.5, "r²SCAN+rVV10": -6.71, "rev-vdW-DF2": -6.52, "r²SCAN+rVV10 with spin–orbit coupling": -6.64}, "static_screening_length_in_r²SCAN+rVV10_Å": 101.8, "carriers_trapped_by_the_perfect_sheet": {"about": "In the same cells and methods, the sheet with no defect was searched for a pair of holes or of electrons that traps itself, from joined atoms and broken bonds, and in HSE06 for a single carrier, from a few distortions. A positive depth means that they are lower trapped than in the band, and a negative one that the state is metastable. No barrier to trapping was calculated, and none of this was checked against a measurement.", "states": [{"carriers": "two holes", "structure_in_HSE06": "Of the host's atoms, these have drawn together: S–S from 3.65 to 2.09 Å. Of the host's atoms, these have drawn apart: Hf–S from 2.55 to 3.66 Å (×2). The sheet bends by 0.2 Å across the cell.", "transition": "(+2/0)", "above_the_valence_band_eV": {"HSE06": -0.27, "screened hybrid": 0.06, "r²SCAN+rVV10": -0.7}}]}, "formation_energy_eV_per_formula_unit": {"HSE06": -5.32, "r²SCAN+rVV10": -5.21, "rev-vdW-DF2": -4.72}}, "formation_energy_when_neutral_eV": {"from bcc Fe, hcp Hf and α-S": {"HSE06": 5.56, "r²SCAN+rVV10": 6.52, "rev-vdW-DF2": 6.37, "r²SCAN+rVV10 in VASP": 6.59}, "on the two limits": "They are lower bounds, since a guest's own compounds with the host's elements may form first, which can raise them by several eV.", "Hf-rich, with Fe from bcc Fe": {"HSE06": 2.9, "r²SCAN+rVV10": 3.91, "rev-vdW-DF2": 4.01}, "S-rich, with Fe from bcc Fe": {"HSE06": 0.25, "r²SCAN+rVV10": 1.31, "rev-vdW-DF2": 1.65}}, "energy_to_part_it_into_its_two_neutral_defects_eV": {"HSE06": 3.63, "r²SCAN+rVV10": 2.68, "rev-vdW-DF2": 1.78}, "charge_with_the_Fermi_level_at_mid_gap": {"HSE06": "0", "screened hybrid": "+1 or 0", "r²SCAN+rVV10": "+1 or 0", "rev-vdW-DF2": "+1 or 0"}, "charges_stable_within_the_gap": {"HSE06": [1, 0], "screened hybrid": [2, 1, 0, -1]}, "charge_transition_levels": [{"transition": "(+2/+1)", "from_the_vacuum_eV": {"HSE06": -7.33, "screened hybrid": -7.26, "r²SCAN+rVV10": -6.94, "rev-vdW-DF2": -6.58, "r²SCAN+rVV10 with spin–orbit coupling": -6.94, "r²SCAN+rVV10 in VASP": -6.94}, "above_the_valence_band_eV": {"HSE06": -0.27, "screened hybrid": 0.23, "r²SCAN+rVV10": -0.23, "rev-vdW-DF2": -0.06, "r²SCAN+rVV10 with spin–orbit coupling": -0.29}, "below_the_conduction_band_eV": {"HSE06": 2.45, "screened hybrid": 2.82, "r²SCAN+rVV10": 1.85, "rev-vdW-DF2": 1.29, "r²SCAN+rVV10 with spin–orbit coupling": 1.86}, "notes_on_the_results": {"caution": ["In HSE06 and the screened hybrid the perfect sheet's own level for trapped holes is deeper than this one or within 0.2 eV of it, so in this step the defect holds them little better, if at all."]}}, {"transition": "(+1/0)", "from_the_vacuum_eV": {"HSE06": -6.16, "screened hybrid": -6.02, "r²SCAN+rVV10": -5.87, "rev-vdW-DF2": -5.96, "r²SCAN+rVV10 with spin–orbit coupling": -5.87, "r²SCAN+rVV10 in VASP": -5.85}, "above_the_valence_band_eV": {"HSE06": 0.9, "screened hybrid": 1.48, "r²SCAN+rVV10": 0.84, "rev-vdW-DF2": 0.56, "r²SCAN+rVV10 with spin–orbit coupling": 0.77}, "below_the_conduction_band_eV": {"HSE06": 1.28, "screened hybrid": 1.58, "r²SCAN+rVV10": 0.79, "rev-vdW-DF2": 0.66, "r²SCAN+rVV10 with spin–orbit coupling": 0.79}}, {"transition": "(0/-1)", "caution": "Some of these results are doubtful; see the notes after them.", "from_the_vacuum_eV": {"HSE06": -4.57, "screened hybrid": -4.74, "r²SCAN+rVV10": -4.96, "rev-vdW-DF2": -5.32, "r²SCAN+rVV10 with spin–orbit coupling": -4.95, "r²SCAN+rVV10 in VASP": -4.96}, "above_the_valence_band_eV": {"HSE06": 2.49, "screened hybrid": 2.75, "r²SCAN+rVV10": 1.75, "rev-vdW-DF2": 1.2, "r²SCAN+rVV10 with spin–orbit coupling": 1.69}, "below_the_conduction_band_eV": {"HSE06": -0.3, "screened hybrid": 0.3, "r²SCAN+rVV10": -0.13, "rev-vdW-DF2": 0.02, "r²SCAN+rVV10 with spin–orbit coupling": -0.13}, "notes_on_the_results": {"caution": ["At the charge -1 the carrier is lower when spread over the cell in HSE06, where a higher state that holds it is counted."]}}], "agreement_of_the_methods": "HSE06, r²SCAN+rVV10 and rev-vdW-DF2 agree on the sign of the formation energy from the elements, and span 0.96 eV, or 15% of the largest. HSE06, screened hybrid, r²SCAN+rVV10 and rev-vdW-DF2 agree on its charge at mid-gap, though a level lies close to there. From the vacuum, the 4 functionals' (+2/+1) levels span 0.75 eV, or 34% of HSE06's gap. From the vacuum, the 4 functionals' (+1/0) levels span 0.29 eV, or 13% of HSE06's gap. From the vacuum, the 4 functionals' (0/-1) levels span 0.75 eV, or 34% of HSE06's gap.", "states": [{"charge": 2, "method": "HSE06", "net_spin_μB": 4, "structure": "One Fe lies 0.18 Å along the normal and 0.32 Å sideways from a site of Hf, with 5 S at 2.31 (×3) and 2.34 (×2) Å and 4 Hf at 3.42 (×2) and 3.66 (×2) Å. A site of S is empty, and around it Hf–Hf is 4.13 Å, against 3.65 Å in the perfect sheet. The two sites are 2.55 Å apart.", "largest_moments_μB": ["Fe 3.53", "S 0.27"], "Bader_charges_e": ["Fe +1.28"], "one_electron_levels_in_the_gap_eV": {"HSE06": ["0.83: up, empty, 74% on S, 17% on Fe, 9% on Hf", "1.79: down, empty, 50% on Fe, 30% on S, 20% on Hf", "1.89: down, empty, 60% on Fe, 25% on S, 15% on Hf", "1.95: down, empty, 58% on Fe, 24% on S, 17% on Hf", "2.06: down, empty, 62% on Fe, 30% on S, 8% on Hf"], "r²SCAN+rVV10 with spin–orbit coupling": ["0.54: empty", "0.79: empty", "0.83: empty", "0.88: empty", "1.27: empty"]}, "charge_correction_eV": 1.86, "nearest_atoms": ["Fe 0.00 -1.22 -0.28", "S 1.63 -1.87 1.22", "S -1.63 -1.87 1.22", "S 0.00 -3.09 -1.62", "S 1.62 0.10 -1.35", "S -1.62 0.10 -1.36", "Hf 2.07 2.40 -0.34", "Hf -2.07 2.40 -0.35", "Hf -1.82 -4.11 -0.13", "Hf 1.82 -4.11 -0.13", "S -1.82 4.26 1.27", "S 1.82 4.26 1.28", "S -3.56 1.26 1.29", "S 3.56 1.26 1.30", "S 0.00 3.25 -1.51", "Hf 3.64 -0.90 -0.08", "Hf -3.64 -0.90 -0.09"]}, {"charge": 1, "method": "HSE06", "net_spin_μB": 5, "structure": "One Fe lies 0.22 Å along the normal and 0.35 Å sideways from a site of Hf, with 5 S at 2.28, 2.42 (×2) and 2.45 (×2) Å and 4 Hf at 3.37 (×2) and 3.61 (×2) Å. A site of S is empty, and around it Hf–Hf is 4.15 Å, against 3.65 Å in the perfect sheet. The two sites are 2.55 Å apart. The sheet bends by 0.2 Å across the cell.", "largest_moments_μB": ["Fe 3.93", "S 0.24", "S 0.16", "S 0.16", "S 0.12", "S 0.12"], "Bader_charges_e": ["Fe +1.37"], "one_electron_levels_in_the_gap_eV": {"HSE06": ["2.02: down, empty, 40% on Fe, 30% on Hf, 30% on S", "2.11: down, empty, 45% on Fe, 28% on S, 27% on Hf", "2.15: down, empty, 40% on Hf, 34% on S, 26% on Fe"], "r²SCAN+rVV10 with spin–orbit coupling": ["0.09: filled", "1.14 (×2): empty", "1.23: empty", "1.52: empty"]}, "charge_correction_eV": 0.47, "nearest_atoms": ["Fe 0.00 -1.23 -0.31", "S 0.00 -3.13 -1.58", "S 1.71 -1.89 1.28", "S -1.70 -1.89 1.28", "S -1.68 0.16 -1.42", "S 1.68 0.16 -1.43", "Hf -2.08 2.40 -0.42", "Hf 2.08 2.40 -0.42", "Hf 1.83 -4.05 -0.02", "Hf -1.83 -4.05 -0.02", "S -1.82 4.27 1.24", "S 1.82 4.27 1.23", "S 3.57 1.31 1.26", "S -3.57 1.30 1.27", "Hf -3.58 -0.88 -0.08", "Hf 3.59 -0.88 -0.09", "S 0.00 3.28 -1.55"], "next_states_found": [{"higher_by_eV": {"HSE06": 0.34}, "net_spin_μB": 3, "structure": "One Fe lies 0.16 Å along the normal and 0.28 Å sideways from a site of Hf, with 5 S at 2.36 (×4) and 2.38 Å and 4 Hf at 3.40 (×2) and 3.58 (×2) Å. A site of S is empty, and around it Hf–Hf is 4.13 Å, against 3.65 Å in the perfect sheet. The two sites are 2.54 Å apart."}]}, {"charge": 0, "method": "HSE06", "net_spin_μB": 4, "structure": "One Fe lies 0.15 Å along the normal and 0.33 Å sideways from a site of Hf, with 5 S at 2.41, 2.48 (×2), 2.51 and 2.57 Å and 4 Hf at 3.26, 3.34, 3.55 and 3.58 Å. A site of S is empty, and around it Hf–Hf is 4.16 Å, against 3.65 Å in the perfect sheet. The two sites are 2.55 Å apart. The sheet bends by 0.1 Å across the cell.", "largest_moments_μB": ["Fe 3.57", "S 0.08", "S 0.07", "S 0.06", "S 0.06", "S 0.05"], "Bader_charges_e": ["Fe +1.14"], "one_electron_levels_in_the_gap_eV": {"HSE06": ["0.20: up, filled, 76% on S, 15% on Fe, 9% on Hf", "0.23: down, filled, 55% on Fe, 38% on S, 8% on Hf"], "r²SCAN+rVV10 with spin–orbit coupling": ["0.40: filled", "0.89: filled"]}, "nearest_atoms": ["Fe 0.01 -1.22 -0.25", "S -0.02 -3.20 -1.62", "S -1.77 -1.93 1.30", "S 1.71 0.16 -1.42", "S 1.79 -1.95 1.38", "S -1.75 0.18 -1.48", "Hf 2.07 2.37 -0.40", "Hf -2.10 2.37 -0.45", "Hf 1.75 -3.97 -0.06", "Hf -1.80 -4.02 -0.09", "Hf -3.55 -0.88 -0.10", "S -1.85 4.25 1.24", "S 1.81 4.26 1.26", "Hf 3.54 -0.90 -0.02", "S -3.58 1.30 1.25", "S 3.56 1.31 1.30", "S 0.00 3.28 -1.54"], "next_states_found": [{"higher_by_eV": {"HSE06": 1.04}, "net_spin_μB": 6, "structure": "One Fe lies 0.22 Å along the normal and 0.35 Å sideways from a site of Hf, with 5 S at 2.28, 2.42 (×2) and 2.45 (×2) Å and 4 Hf at 3.38 (×2) and 3.61 (×2) Å. A site of S is empty, and around it Hf–Hf is 4.16 Å, against 3.65 Å in the perfect sheet. The two sites are 2.55 Å apart."}]}, {"charge": -1, "method": "HSE06", "net_spin_μB": 3, "structure": "One Fe lies 0.68 Å sideways from a site of Hf, with 4 S at 2.37, 2.40 (×2) and 2.44 Å and 3 Hf at 2.86, 3.11 and 3.33 Å. From it, that site's other neighbours are 1 S at 3.20 Å. A site of S is empty, and around it Hf–Hf is 4.16 Å, against 3.65 Å in the perfect sheet. The two sites are 2.54 Å apart. The sheet bends by 0.2 Å across the cell.", "largest_moments_μB": ["Fe 3.28", "Hf -0.15", "Hf -0.10", "S 0.06", "S 0.05"], "Bader_charges_e": ["Fe +0.91"], "one_electron_levels_in_the_gap_eV": {"HSE06": ["0.17: up, filled, 74% on S, 17% on Fe, 10% on Hf", "0.66: down, filled, 63% on Fe, 23% on S, 14% on Hf", "1.72: down, filled, 35% on Fe, 35% on Hf, 31% on S"], "r²SCAN+rVV10 with spin–orbit coupling": ["0.09: filled", "0.43: filled", "1.03: filled", "1.26: filled"]}, "charge_correction_eV": 0.47, "nearest_atoms": ["Fe -0.12 -1.37 -0.06", "S -1.49 0.27 -1.23", "S 1.87 -1.70 1.24", "S 0.07 -3.10 -1.68", "S -1.79 -1.90 1.57", "S 1.99 0.39 -1.70", "Hf -1.62 -3.80 -0.03", "Hf -1.94 2.51 -0.34", "Hf 2.21 2.50 -0.57", "Hf 1.83 -3.80 -0.09", "Hf -3.39 -0.77 0.06", "Hf 3.63 -0.71 -0.25", "S 1.97 4.38 1.19", "S -1.69 4.42 1.28", "S 3.67 1.45 1.16", "S -3.46 1.46 1.36", "S 0.07 3.44 -1.56", "S 0.14 -4.97 1.42"]}], "run_times": ["r²SCAN+rVV10 single point in our DFT code (36 atoms): 14 s on 4 vCPUs (AMD EPYC).", "r²SCAN+rVV10 rough relaxations of the search, up to eight in turn, in our DFT code, 21 runs (35 atoms): 35 to 1,355 s each on 4 vCPUs (AMD EPYC 9755).", "relaxations with a learned potential, and not DFT (35 atoms): 2 s on one shared H100.", "r²SCAN+rVV10 single point in our DFT code, 6 runs (107 to 108 atoms): 45 to 326 s each on 16 vCPUs (AMD EPYC, AMD EPYC 9755).", "r²SCAN+rVV10 relaxation in our DFT code, 8 runs (107 atoms): 289 to 720 s each on 16 vCPUs (AMD EPYC 9755, Intel Xeon 6975P-C).", "HSE06 single point in our DFT code (108 atoms): 17 s on one H200.", "HSE06 relaxation in our DFT code, 14 runs (107 atoms): 20 to 45 s each on one H100.", "HSE06 search for a lower electronic state in our DFT code, 4 runs (107 atoms): 40 to 99 s each on one H100.", "r²SCAN+rVV10 search for a lower electronic state in our DFT code, 4 runs (107 atoms): 519 to 1,542 s each on 16 vCPUs (AMD EPYC 9755, Intel Xeon 6975P-C).", "screened hybrid single point in our DFT code (108 atoms): 819 s on 16 vCPUs (AMD EPYC).", "screened hybrid single point with a search for a lower electronic state in our DFT code, 4 runs (107 atoms): 140 to 290 s each on one H100.", "rev-vdW-DF2 single point in our DFT code (108 atoms): 30 s on 16 vCPUs (AMD EPYC).", "rev-vdW-DF2 relaxation with a search for a lower electronic state in our DFT code, 4 runs (107 atoms): 316 to 495 s each on 16 vCPUs (AMD EPYC 9755, Intel Xeon 6975P-C).", "r²SCAN+rVV10 spin–orbit single point in our DFT code (108 atoms): 107 s on 32 vCPUs (AMD EPYC).", "r²SCAN+rVV10 spin–orbit single point with a search for a lower electronic state in our DFT code, 4 runs (107 atoms): 43 to 124 s each on one H100."]}